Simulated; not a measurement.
{"formula": "TbS", "space_group": "Fm-3m", "property": "lattice thermal conductivity", "of": {"temperature_K": 600}, "method": {"name": "the phonons' Boltzmann equation with three-phonon, four-phonon and isotope scattering but none by electrons, and wave-like tunnelling between branches, on forces from r²SCAN", "program": "Our DFT code, phono3py 4.13 and FourPhonon 1.3, with our own scripts for the force constants", "known_error": "In our test on six metals, against the lattice's part in published calculations that have the electrons' scattering, three came within 15% and three were about 2 to 4 times too high, and four carbides and nitrides that we checked for their high values were 4 to 9 times too high."}, "notes": ["The conductivity is a mean over directions, for the perfect lattice as it is at 0 K, whether or not that survives to this temperature.", "The force constants were fitted to the forces in 72 randomly displaced supercells, without the long-range forces of Born charges, which need a gap.", "In r²SCAN the crystal has no gap, or one of under 0.1 eV. Heat that electrons carry, which is most of a good metal's, is left out, and so is their scattering of phonons. In our test, InAs, InSb and black phosphorus, whose calculated gaps are under 0.1 eV, came within 13% of their measured conductivities. Cu, TiC and θ-TaN came within 15% of the lattice's part in published calculations that have that scattering, but W was 4 times as high. Al was about 2 to 3.5 times as high as published even without it.", "The strongest bonds set the cubic forces' share, which says little of a loosely held atom.", "The carriers' medians are weighted by the heat that each mode carries, and that of the free path needn't be the product of the other two. These medians follow whichever modes still carry the heat, so more scattering can raise them.", "Branches are counted from the lowest at each wavevector.", "The phonons' mesh has 9,261 wavevectors, and a listed mode's share of the heat is that of all its equivalent wavevectors together. The modes nearest Γ also stand for the longer waves that the mesh misses, so their shares, and those of the lowest frequencies, depend on the mesh. The four-phonon rates are sampled at random, so the lifetime and share of a mode that is scattered mostly that way can be far off.", "Tunnelling between branches is in the conductivity, and is left out of the shares of the heat and of the medians. Tunnelling isn't calculated again for any figure in grains, with one isotope or without four-phonon scattering.", "The grains' walls are taken to scatter every phonon.", "The 4f levels of Tb, which scatter phonons and hold heat in a real crystal, are left out.", "The heat capacity and the diffusivity too are the vibrations' alone.", "The supercells' electrons are smeared by 0.2 eV, which weakens any anomaly that comes from the Fermi surface.", "Wavevectors q are in the reciprocal axes of the conventional cell.", "Our tests of these vibrations against measurement had no crystal with a partly filled 4f shell in the core.", "The remaining notes are on the crystal's structure and ground state.", "Tb is calculated as trivalent, with its 4f electrons held in the core, so their moment and levels are left out. Its PAW file is pslibrary's, regenerated with an added f projector that was set by agreement with VASP."], "caution": "Some of these results are doubtful; see the notes after them.", "structure": {"cell": {"a": 5.538}, "sites": [["Tb", "4a", 0, 0, 0], ["S", "4b", 0.5, 0.5, 0.5]], "relaxed_in": "r²SCAN", "starting_structure": "a measured one from the Crystallography Open Database"}, "values": {"conductivity_W_per_m_K": 20, "isotopically_pure_conductivity_W_per_m_K": 20, "conductivity_in_100_nm_grains_W_per_m_K": 7.6, "lattice_thermal_diffusivity_mm2_per_s": 11, "isochoric_heat_capacity_MJ_per_m3_K": 1.91, "heat_carriers": {"median_free_path_nm": 220, "median_speed_km_per_s": 2.9, "median_lifetime_ps": 70, "percent_of_heat_capacity_that_carries_half_the_heat": 1.4}, "frequency_below_which_heat_is_carried_cm-1": {"50%": 49, "90%": 76}, "percent_of_heat_by_frequency_cm-1": {"0 to 20": 7, "20 to 30": 4, "30 to 40": 19, "40 to 50": 21, "50 to 60": 19, "60 to 70": 14, "70 to 80": 9, "80 to 90": 5, "over 90": 2}, "percent_of_heat_by_branch": {"1": 45, "2": 32, "3": 23, "4": 0, "5": 0, "6": 0}, "modes_that_carry_the_most_heat": [{"branch": 3, "at": "q = (1/21, 1/21, 1/21)", "equivalent_wavevectors": 8, "frequency_cm-1": 20, "speed_km_per_s": 4.0, "lifetime_ps": 390, "percent_of_heat": 4.8}, {"branch": 1, "at": "q = (5/21, 1/7, 1/21)", "equivalent_wavevectors": 48, "frequency_cm-1": 36, "speed_km_per_s": 2.9, "lifetime_ps": 120, "percent_of_heat": 2.9}, {"branch": 3, "at": "q = (2/21, 2/21, 0)", "equivalent_wavevectors": 12, "frequency_cm-1": 36, "speed_km_per_s": 4.3, "lifetime_ps": 160, "percent_of_heat": 2.8}, {"branch": 2, "at": "q = (4/21, 2/21, 0)", "equivalent_wavevectors": 24, "frequency_cm-1": 38, "speed_km_per_s": 4.3, "lifetime_ps": 97, "percent_of_heat": 2.6}, {"branch": 3, "at": "q = (1/7, 1/21, 1/21)", "equivalent_wavevectors": 24, "frequency_cm-1": 47, "speed_km_per_s": 4.9, "lifetime_ps": 68, "percent_of_heat": 2.5}, {"branch": 1, "at": "q = (2/7, 4/21, 2/21)", "equivalent_wavevectors": 48, "frequency_cm-1": 50, "speed_km_per_s": 3.3, "lifetime_ps": 78, "percent_of_heat": 2.5}, {"branch": 2, "at": "q = (5/21, 1/7, 1/21)", "equivalent_wavevectors": 48, "frequency_cm-1": 53, "speed_km_per_s": 3.9, "lifetime_ps": 57, "percent_of_heat": 2.4}, {"branch": 2, "at": "q = (5/21, 1/21, 1/21)", "equivalent_wavevectors": 24, "frequency_cm-1": 33, "speed_km_per_s": 2.9, "lifetime_ps": 150, "percent_of_heat": 1.9}], "heat_capacity_weighted_anharmonic_linewidth_percent_of_frequency": 2.0, "that_linewidth_without_four_phonon_scattering_percent": 0.0, "cubic_forces_at_classical_thermal_displacements_percent_of_harmonic": 24, "four_phonon_percent_of_heat_carrying_phonons_scattering": 48, "tunnelling_percent_of_conductivity": 1}, "ground_state": {"method": "r²SCAN", "program": "our DFT code", "energy_above_hull_meV_per_atom": 0, "magnetic_order_without_4f_moments": "none"}, "notes_on_the_results": {"notes": ["Its phonons live so long that scattering by electrons, which is left out, may well dominate. So the conductivity may be several times too high, and fall too fast with temperature.", "The conductivity would be 2% lower in the relaxation-time approximation.", "Our own correction for the longest sound waves, which phono3py's mesh samples poorly, gives 5% of the conductivity.", "No value is given without four-phonon scattering, since it came out over three times as high or unphysical, as can happen where a mode has almost no three-phonon decay on the mesh.", "A separate calculation of its harmonic spectrum, by frozen waves, found no imaginary mode at its own wavevectors."]}, "run_times": {"this_property": ["Drawing of randomly displaced supercells: 1 s on 4 vCPUs (AMD EPYC).", "Our DFT code, r²SCAN single point, 74 runs: from 9 s (20 atoms, 48 k-points) to 63 s (30 atoms, 72 k-points) on 16 vCPUs, summing to 25 min.", "Our DFT code, r²SCAN single point, 2 runs (16 atoms, 56 k-points): 14 to 37 s each on 4 vCPUs.", "phono3py and FourPhonon, phonon Boltzmann transport with three-phonon scattering and randomly sampled four-phonon processes, after a fit of force constants to given forces (2 atoms, 9,261 three-phonon q-points): 1.7 min on 16 vCPUs (Intel Xeon).", "Together these used 7.3 vCPU-hours."]}}